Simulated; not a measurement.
{"formula": "Ni2Rh6Pt", "space_group": "C2/m", "property": "plasma frequency and Fermi velocity", "method": {"name": "r²SCAN", "program": "The DFT code and BoltzTraP2 26.3.1", "known_error": "In our tests on 28 metals, its plasma frequencies missed the measured ones by 13% in the median and were mostly too high, most of all in the magnets Fe and FeSn, at 1.7 and 2.6 times the measured."}, "notes": ["BoltzTraP2 interpolated the bands from 10455 irreducible k-points. The sums over the Fermi surface are at 300 K, without spin–orbit coupling. The plasma frequency is Drude's, unscreened. All electrons are taken to have one mean free path λ, which isn't calculated. Correlations that make electrons heavier are left out.", "These are the figures of the magnetic order that is given, and can change much with that order.", "The remaining notes are on the crystal's structure and ground state.", "r²SCAN can give a metal moments that are too large, or that the real one lacks, and can choose the wrong order."], "structure": {"cell": {"a": 11.497, "b": 2.676, "c": 8.034, "beta": 103.56}, "sites": [["Ni", "4i", 0.3338, 0, 0.7777], ["Rh", "4i", 0.0029, 0, 0.335], ["Rh", "4i", 0.3296, 0, 0.1151], ["Rh", "4i", 0.3294, 0, 0.4409], ["Pt", "2a", 0, 0, 0]], "relaxed_in": "r²SCAN", "starting_structure": "a calculated one from the Alexandria database"}, "values": {"plasma_frequency_eV": 5.62, "rms_fermi_velocity_1e5_m_per_s": 3.59, "resistivity_times_mean_free_path_1e-16_ohm_m2": 6.26, "lowest_plasma_frequency_eV": 4.76, "highest_plasma_frequency_eV": 6.85, "resistivity_times_mean_free_path_along_best_axis_1e-16_ohm_m2": 4.42, "resistivity_times_mean_free_path_along_worst_axis_1e-16_ohm_m2": 8.56, "spin_polarisation_of_current_percent": -30}, "ground_state": {"method": "r²SCAN", "program": "dft", "energy_above_hull_meV_per_atom": 45, "magnetic_order": "ferromagnetic"}, "notes_on_the_results": {"notes": ["The plasma frequency is 6.85 eV along b, 5.02 at 21° from the normal to the ab plane and 4.76 at 9° from [10−1], with a root mean square of 5.62.", "The resistivity times λ is 4.42 × 10⁻¹⁶ Ω m² along b, 7.33 at 19° from the normal to the ab plane and 8.56 at 19° from a, with a harmonic mean of 6.26.", "The mean plasma frequency is 3.32 eV for the majority spin and 4.53 eV for the minority spin, which add in squares. In these sums the two spins have 0.61 and 0.64 states per eV and atom, with root-mean-square velocities of 3.03 and 4.05 × 10⁵ m/s. With one relaxation time, the current's spin polarisation is 30%, in favour of the minority spin."]}, "run_times": {"this_property": ["r²SCAN single point with band energies, 45 runs (9 atoms, 882 k-points, spin-polarised): from 27 s (bands at 341 k-points) to 82 s (bands at 400 k-points) on 16 vCPUs, summing to 29 min.", "BoltzTraP2, band interpolation and Boltzmann transport, 3 runs (9 atoms): from 9 s (28 bands, 208 irreducible k-points) to 19 s (29 bands, 1,366 irreducible k-points) on 4 vCPUs (AMD EPYC), summing to 39 s.", "BoltzTraP2, band interpolation and Boltzmann transport, 2 runs (9 atoms, 29 bands): 44 s (3,596 irreducible k-points) and 4.7 min (10,455 irreducible k-points) on 32 vCPUs (Intel Xeon).", "Together these used 11 vCPU-hours."]}}